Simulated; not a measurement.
{"formula": "Sc6NiRh2", "space_group": "Fmmm", "property": "relaxed structure and formation energy", "method": {"name": "r²SCAN", "program": "dft", "known_error": "On magnetic metals in our tests, it missed measured formation enthalpies by 0.08 eV per atom and volumes by 2% on average. Its competing phases and elements may have used any of our builds. Put on one zero, their energies agreed within 0.13 meV per atom in nine of ten, but about one magnetic run in fifty ended in another state."}, "notes": ["A learned potential took the relaxation's first steps, and DFT finished it. No distortion of lower symmetry was looked for, except any that an order of spins or orbitals brings, so the crystal may be unstable against one.", "The hull is built from a list of measured and predicted phases of these elements, in the same method. Most of those were relaxed by a learned potential and then loosely by DFT, which in a few left the potential's cell as it was.", "In our tests the cohesive energies of 22 transition metals missed by 0.4 eV per atom on average, and a compound carries its elements' errors in proportion.", "The states at the Fermi level are averaged over about 0.1 eV.", "A label such as Sc1 counts that element's sites, in the structure's order.", "The formation energy is relative to hcp Sc (ferromagnetic in r²SCAN, unlike the real metal; the moments lower that metal by about 40 meV per Sc atom), ferromagnetic fcc Ni and fcc Rh.", "Our list of phases has no other structure of this formula, so none was compared.", "r²SCAN can give a metal moments that are too large, or that the real one lacks, and can choose the wrong order."], "values": {"formation_energy_eV_per_atom": -0.536, "energy_above_hull_meV_per_atom": 67, "cohesive_energy_eV_per_atom": 4.95, "band_gap_eV": 0.0, "states_at_fermi_level_per_eV_per_atom": 0.72, "unenhanced_sommerfeld_coefficient_mJ_per_K2_per_mol_of_atoms": 1.7, "density_g_per_cm3": 5.14, "volume_Å3_per_atom": 19.18, "magnetic_order": "ferromagnetic", "kind_of_order_is_decided_in_this_method": true, "net_moment_μB_per_formula_unit": 3.42, "dimensions_of_bonding": 3, "is_polar": false, "nearest_neighbours_Å": {"Sc–Ni": 2.77, "Sc–Rh": 2.77}, "neighbours": {"Sc1": "2 Rh at 2.77 Å, 2 Ni at 2.77 Å and 9 Sc (1 at 3.10, 4 at 3.25 and 4 at 3.28 Å)", "Sc2": "1 Ni at 2.77 Å, 3 Rh (2 at 2.77 and 1 at 2.79 Å) and 9 Sc at 3.10 to 3.30 Å", "Ni": "8 Sc at 2.77 Å [cube]", "Rh": "8 Sc (6 at 2.77 and 2 at 2.79 Å) [cube]"}, "shortest_distances_of_other_pairs_Å": {"Ni–Rh": 3.25, "Rh–Rh": 3.26}, "lowest_mixture_of_other_formulas": [{"formula": "Sc11Rh4", "space_group": "Fm-3m", "share_of_atoms": 0.476, "formation_energy_eV_per_atom": -0.601, "structure_is_by_analogy": true}, {"formula": "Sc2Ni", "space_group": "Pnma", "share_of_atoms": 0.333, "formation_energy_eV_per_atom": -0.337, "structure_is_by_analogy": true}, {"formula": "ScRh", "space_group": "Pm-3m", "share_of_atoms": 0.191, "formation_energy_eV_per_atom": -1.075, "structure_is_from": "the Materials Project"}], "energy_above_that_mixture_meV_per_atom": 67}, "structure": {"cell": {"a": 4.597, "b": 10.877, "c": 13.808}, "sites": [["Sc", "8h", 0, 0.3577, 0], ["Sc", "16m", 0, 0.1425, 0.166], ["Ni", "4a", 0, 0, 0], ["Rh", "8i", 0, 0, 0.3336]], "relaxed_in": "r²SCAN", "before_relaxation": {"source": "a calculated one from the Alexandria database", "space_group": "Fmmm", "cell": {"a": 4.591, "b": 11.345, "c": 13.765}, "sites": [["Sc", "8h", 0, 0.3648, 0], ["Sc", "16m", 0, 0.1369, 0.1638], ["Ni", "4a", 0, 0, 0], ["Rh", "8i", 0, 0, 0.3315]]}}, "run_times": {"relaxation_and_ground_state": ["The learned potential PET-OMat, first guess at the structure, which DFT may not use (9 atoms): 12 s on 4 vCPUs (AMD EPYC).", "r²SCAN single point, 8 runs (9 atoms): from 6 s (192 k-points, light settings) to 48 s (192 k-points, spin-polarised, light settings) on 4 vCPUs, summing to 2.4 min.", "r²SCAN single point, 18 runs (spin-polarised): from 6 s (18 atoms, 96 k-points, light settings) to 98 s (36 atoms, 160 k-points) on 16 vCPUs, summing to 7.3 min.", "r²SCAN relaxation, 5 runs (spin-polarised): from 36 s (9 atoms, 256 k-points, 7 steps) to 2.4 min (36 atoms, 60 k-points, 7 steps) on 16 vCPUs (Intel Xeon), summing to 6.1 min.", "r²SCAN single point with band energies (9 atoms, 640 k-points, bands at 241 k-points, spin-polarised): 45 s on 16 vCPUs (Intel Xeon).", "Together these used 3.9 vCPU-hours."]}}